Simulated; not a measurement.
{"formula": "ZrTi2Zn3", "space_group": "P4/mmm", "property": "magnetic moments under pressure", "method": {"name": "r²SCAN, from cells of slightly less and more volume with the shape and atoms relaxed, at 0 K", "program": "dft", "known_error": "In our tests of r²SCAN on three strongly magnetic metals, the net moment's fall with pressure was within 12% of the measured one in two of them, but three times too small in YFe₂, and in 29 crystals whose d ln m/d ln V was 1 or more, another meta-GGA found no magnetic order in half, and typically differed by a factor of two in the rest."}, "caution": "The crystal's structure or ground state is in some doubt; see the notes after the results.", "values": {"log_moment_slope_with_log_volume": 14.7, "hydrostatic_bulk_modulus_GPa": 112}, "structure": {"cell": {"a": 3.192, "c": 9.58}, "sites": [["Zr", "1a", 0, 0, 0], ["Ti", "2g", 0, 0, 0.3419], ["Zn", "1d", 0.5, 0.5, 0.5], ["Zn", "2h", 0.5, 0.5, 0.1874]], "relaxed_in": "r²SCAN", "starting_structure": "a calculated one from the Alexandria database"}, "ground_state": {"method": "r²SCAN", "program": "dft", "energy_above_hull_meV_per_atom": 26, "magnetic_order": "antiferromagnetic", "kind_of_order_is_decided_in_this_method": false}, "notes_on_the_results": {"notes": ["With 2% less and more volume (steps of 0.02 in ln V), and the shape and atoms relaxed, in the same magnetic order, the pressure changes by +2.38 and −2.11 GPa, which is a bulk modulus of 112 GPa. Each 1% of volume changes a by 0.35% and c by 0.30%.", "The integral of the spin density's size, which is 0.17 μB per atom, changes by −27.49% when squeezed and by +31.51% when stretched, so d ln m/d ln V is 14.75.", "The remaining notes are on the crystal's structure and ground state.", "The magnetic order is undecided, since the lowest states are too close to rank with confidence. Only some starts reach its moments, and DFT often gives such a metal moments that the real one lacks, so this one's may not be real.", "In its magnetic order, a distortion strains the crystal by up to 0.3%, which is averaged out in the structure that is given."]}, "run_times": {"this_property": ["r²SCAN relaxation in a fixed cell, 9 runs (12 atoms, 432 k-points, spin-polarised): from 20 s (1 step) to 62 s (3 steps) on 16 vCPUs, summing to 6.2 min."]}}